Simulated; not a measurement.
{"formula": "Ti5AuZn4", "space_group": "Pmmm", "property": "orbital make-up of the electronic states", "method": {"name": "r²SCAN, with Löwdin's projections of the states", "program": "our DFT code", "known_error": "In our tests on 61 crystals, our DFT code and VASP agreed within 0.05 eV on a centre and 1 point on a share nine times in ten, but another choice of orbitals often changes a share by 10 to 60% of itself, and typically moves a centre by 0.1 eV, or by 0.3 for an early metal's d and 0.7 for a metal's p."}, "notes": ["Our DFT code projects the states on free atoms' orbitals, made orthogonal by Löwdin's method, and our own script averages over energy, so counts and shares are approximate.", "A shell's centre is the mean energy of the middle 80% of its filled states, over all its element's atoms, and its marks are the means around their 10% and 90% points. Its count includes its share of the bonds, so a formally empty shell has one too.", "In our tests against measurement (in arXiv:1505.05245 and arXiv:2007.11150), r²SCAN put the d states of Zn and Cd 1.6 to 3.2 eV too high.", "Energies are from the Fermi level, and states are counted down to −12 eV, or −17 for Ti 3d and Zn 3d. A shell may have gaps between its marks, so its centre is a mean and needn't be a level. Weight in a distant band can pull a mark far out, and the centre too.", "Densities of states are of both spins, and are converged to about 5%, except beside narrow peaks and in dips. Those at the Fermi level are averaged over about 0.1 eV, so beside a steep edge they take in its tail.", "The rest of the states lies in shells that aren't named, such as most elements' outer s, or in no orbital, as between the atoms. Most metals' empty p shells aren't projected on, so their neighbours' counts and shares take in part of that weight.", "These states are calculated without spin–orbit coupling, which would split Au 5d.", "The remaining notes are on the crystal's structure and ground state.", "r²SCAN can give a metal moments that are too large, or that the real one lacks, and can choose the wrong order."], "caution": "The crystal's structure or ground state is in some doubt; see the notes after the results.", "values": {"filled_shells": {"Ti 3d": {"electrons_per_atom": 3.1, "centre_eV": -1.48, "lower_mark_eV": -4.6, "upper_mark_eV": -0.3}, "Au 5d": {"electrons_per_atom": 9.5, "centre_eV": -5.39, "lower_mark_eV": -6.5, "upper_mark_eV": -3.8}, "Zn 3d": {"electrons_per_atom": 9.9, "centre_eV": -7.23, "lower_mark_eV": -7.5, "upper_mark_eV": -6.9}}, "states_at_the_fermi_level_per_eV_per_atom": 0.51, "mean_states_per_eV_per_atom_in_ranges_from_the_fermi_level": {"−1.5 to 0 eV": 0.84, "−0.3 to 0 eV": 0.57, "0 to 0.3 eV": 0.53, "0 to 1.5 eV": 0.75}, "shares_at_the_fermi_level_percent": {"Ti 3d": 79, "Au 5d": 2, "Zn 3d": 1, "the rest": 18}, "states_at_the_fermi_level_per_eV_per_atom_of_its_element": {"Ti 3d": 0.79, "Au 5d": 0.11, "Zn 3d": 0.014}}, "structure": {"cell": {"a": 2.848, "b": 3.89, "c": 14.164}, "sites": [["Ti", "1a", 0, 0, 0], ["Ti", "2q", 0, 0, 0.199], ["Ti", "2q", 0, 0, 0.3957], ["Au", "1h", 0.5, 0.5, 0.5], ["Zn", "2t", 0.5, 0.5, 0.0982], ["Zn", "2t", 0.5, 0.5, 0.2964]], "relaxed_in": "r²SCAN", "starting_structure": "a calculated one from the Alexandria database"}, "ground_state": {"method": "r²SCAN", "program": "our DFT code", "energy_above_hull_meV_per_atom": 30, "magnetic_order": "antiferromagnetic", "kind_of_order_is_decided_in_this_method": false}, "notes_on_the_results": {"notes": ["Within 1.5 eV of the Fermi level the density of states, per eV and atom and averaged over about 0.1 eV, is highest (1.04) at the upper end of that range. Within 1.5 eV of the Fermi level it is lowest (0.51) at the Fermi level.", "The remaining notes are on the crystal's structure and ground state.", "The crystal's relaxation began in space group P4/mmm with 10 atoms in the primitive cell, and didn't keep that symmetry.", "The magnetic order is undecided, since the orders that were compared may have ended in different structures or states."]}, "run_times": {"this_property": ["Our DFT code, r²SCAN single point with density of states (20 atoms, 180 k-points, 1,035-point k-mesh for the density of states, spin-polarised): 6.7 min on 16 vCPUs (Intel Xeon)."]}}